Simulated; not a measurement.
{"formula": "V2P", "space_group": "Pnma", "property": "surface energy and work function", "of": {"face": "(1 0 0)", "terminations": ["V, with V at 0.52 Å beneath it as cut", "V, with 2 P at 0.68 Å beneath it as cut"]}, "method": {"name": "r²SCAN on a slab", "program": "dft", "known_error": "In our r²SCAN tests, work functions were 0.2 eV too low on average and up to 0.7 (37 faces of 16 crystals), and five elements' mean surface energies within 21% of measurement; compounds' are untested."}, "notes": ["The surface stress is rough: in our test on one face of a metal, it went from 0.8 to 1.9 N/m with the mesh and the thickness.", "The cut breaks 40.7 V–V (2.52 to 3.30 Å) and 28.5 V–P (2.44 to 2.66 Å) bonds per nm², for the two new faces together.", "The slab's two sides differ, so its energy and stress are their means, and any pair of numbers is in the order of the terminations.", "The slab is bare and stoichiometric. A learned potential (PET-OMat) chose its cut and starting positions, from which r²SCAN relaxed it, with its middle held. A reconstruction may have been missed, and no other thickness was tried."], "caution": "The crystal's structure or ground state is in some doubt; see the notes after the results.", "structure": {"cell": {"a": 6.128, "b": 3.264, "c": 7.526}, "sites": [["V", "4c", 0.0425, 0.25, 0.168], ["V", "4c", 0.1393, 0.25, 0.5584], ["P", "4c", 0.251, 0.25, 0.8581]], "relaxed_in": "r²SCAN", "starting_structure": "a calculated one from the Materials Project", "slab": {"atoms": 24, "thickness_A": 12.3, "surface_cell": {"a": 3.26, "b": 7.53, "gamma": 90.0}}}, "values": {"mean_surface_energy_J_per_m2": 2.61, "work_function_eV": [4.18, 3.41], "mean_tensile_surface_stress_averaged_over_directions_N_per_m": 2.0, "outer_atoms_move_out_from_slab_middle_A": [{"V": -0.26}, {"V": -0.07}]}, "ground_state": {"method": "r²SCAN", "program": "dft", "energy_above_hull_meV_per_atom": 0, "magnetic_order": "none"}, "notes_on_the_results": {"notes": ["Another cut of this face gives 2.31 J/m².", "The remaining notes are on the crystal's structure and ground state.", "Learned potentials relaxed some other structures of this formula and put them higher, and DFT didn't calculate them, so one may still be lower."]}, "run_times": {"this_property": ["The learned potential PET-OMat, first guess at the structure, which DFT may not use (12 atoms): 8 s on 4 vCPUs (AMD EPYC).", "The learned potential PET-OMat, screening and relaxations of candidate slabs, 3 runs (at most 112 atoms): from 44 s (1 face) to 3.1 min (14 faces) on 16 vCPUs, summing to 4.7 min.", "r²SCAN relaxation in a fixed cell, 4 runs (cell with vacuum): from 43 s (24 atoms, 60 k-points, 5 steps) to 88 s (48 atoms, 30 k-points, 6 steps) on 16 vCPUs (AMD EPYC), summing to 4.1 min.", "r²SCAN single point, 8 runs: from 16 s (12 atoms, 1,377 k-points) to 90 s (48 atoms, 72 k-points, cell with vacuum) on 16 vCPUs (AMD EPYC), summing to 6.0 min.", "Together these used 3.9 vCPU-hours.", "These runs were for 4 cuts of its faces together."]}}